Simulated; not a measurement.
{"formula": "LaAl3Br12", "space_group": "P3_121", "property": "electric field gradients and quadrupole couplings", "method": {"name": "r²SCAN+rVV10", "program": "dft", "known_error": "In our tests on 74 crystals, 83 quadrupole couplings of various elements lay typically 10% from the measured ones, and within 25% four times in five, though small ones can be far off."}, "notes": ["The gradients are for atoms at rest. Vzz is the tensor's principal value of largest size. A coupling is the size of eQVzz/h, for the isotope's tabulated quadrupole moment Q (Stone, IAEA, INDC(NDS)-0833, 2021). A site's number counts its element's sites in the structure's order.", "The remaining notes are on the crystal's structure and ground state.", "The gap of a halide in r²SCAN+rVV10 is typically 25 to 35% too narrow, by our tests."], "caution": "Some of these results are doubtful; see the notes after them.", "values": {"sites": {"La": {"Vzz_1e21_V_per_m2": -4.17, "asymmetry": 0.93, "isotope": "139La", "quadrupole_coupling_size_MHz": 20.8, "highest_NQR_line_MHz": 4.04}, "Al1": {"Vzz_1e21_V_per_m2": -0.64, "asymmetry": 0.88, "isotope": "27Al", "quadrupole_coupling_size_MHz": 2.26, "highest_NQR_line_MHz": 0.608}, "Al2": {"Vzz_1e21_V_per_m2": -2.42, "asymmetry": 0.8, "isotope": "27Al", "quadrupole_coupling_size_MHz": 8.58, "highest_NQR_line_MHz": 2.35}, "Br1": {"Vzz_1e21_V_per_m2": 23.2, "asymmetry": 0.65, "Vzz_axis": "towards a neighbouring Al", "isotope": "79Br", "quadrupole_coupling_size_MHz": 173, "highest_NQR_line_MHz": 92.3}, "Br2": {"Vzz_1e21_V_per_m2": 22.9, "asymmetry": 0.67, "Vzz_axis": "towards a neighbouring Al", "isotope": "79Br", "quadrupole_coupling_size_MHz": 171, "highest_NQR_line_MHz": 91.7}, "Br3": {"Vzz_1e21_V_per_m2": 18.3, "asymmetry": 0.84, "Vzz_axis": "towards a neighbouring Al", "isotope": "79Br", "quadrupole_coupling_size_MHz": 136, "highest_NQR_line_MHz": 75.7}, "Br4": {"Vzz_1e21_V_per_m2": 30.2, "asymmetry": 0.03, "Vzz_axis": "towards a neighbouring Al", "isotope": "79Br", "quadrupole_coupling_size_MHz": 225, "highest_NQR_line_MHz": 113}, "Br5": {"Vzz_1e21_V_per_m2": 30.2, "asymmetry": 0.06, "Vzz_axis": "towards a neighbouring Al", "isotope": "79Br", "quadrupole_coupling_size_MHz": 226, "highest_NQR_line_MHz": 113}, "Br6": {"Vzz_1e21_V_per_m2": -20.4, "asymmetry": 0.96, "Vzz_axis": "at 90° to its shortest bond (to Al)", "isotope": "79Br", "quadrupole_coupling_size_MHz": 153, "highest_NQR_line_MHz": 87.2}}}, "structure": {"cell": {"a": 10.3, "c": 18.473}, "sites": [["La", "3a", 0.276, 0, "1/3"], ["Al", "3b", 0.8919, 0, "5/6"], ["Al", "6c", 0.3126, 0.6834, 0.6091], ["Br", "6c", 0.0314, 0.7807, 0.0645], ["Br", "6c", 0.0773, 0.876, 0.472], ["Br", "6c", 0.0809, 0.5111, 0.5527], ["Br", "6c", 0.1136, 0.4162, 0.9806], ["Br", "6c", 0.2146, 0.4958, 0.2036], ["Br", "6c", 0.2386, 0.6986, 0.3778]], "relaxed_in": "r²SCAN+rVV10", "starting_structure": "a calculated one from the Materials Project"}, "ground_state": {"method": "r²SCAN+rVV10", "program": "dft", "energy_above_hull_meV_per_atom": 14, "magnetic_order": "none"}, "notes_on_the_results": {"notes": ["By Löwdin's projections, Br1's p orbital along the axis of Vzz holds 1.63 electrons, and the two across it 1.84 each on average; Br4's p orbital along the axis of Vzz holds 1.62 electrons, and the two across it 1.90 each on average; Br5's p orbital along the axis of Vzz holds 1.62 electrons, and the two across it 1.90 each on average. These counts move charge from anions to cations, so they compare only between sites with like neighbours, and to about 0.03 electron. In our tests such counts followed large changes of a gradient, but not always those of about 10%.", "Where the asymmetry is near 1, Vzz's sign and axis say little."]}, "run_times": {"this_property": ["r²SCAN+rVV10 single point with electric field gradients (48 atoms, 36 k-points): 41 s on 16 vCPUs (AMD EPYC).", "r²SCAN+rVV10 single point (48 atoms, 36 k-points): 60 s on 16 vCPUs (AMD EPYC).", "Together these used 27 vCPU-minutes."]}}